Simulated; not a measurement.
{"material": "amorphous Ta₂O₅", "defect": "interstitial O", "method": "These results are calculated by density functional theory, in the hybrid HSE06 unless a key names another functional. The film is modelled by 6 periodic cells, with no surface, which were chosen from 8 for a low energy and a wide gap. First the learned potential PET-MAD-S 1.6 quenched them from the melt at about 70 K/ps, with springs to keep hot anions from pairing. r²SCAN then aged each by keeping whichever of over 100 local disturbances lowered it, and r²SCAN+rVV10 relaxed it to zero stress. Plain r²SCAN then relaxed its atoms once more. Each site is a random hollow of a cell. The film only relaxes about the defect, and isn't melted or annealed with it. The search can move the defect by a bond or more, and to another place at each charge. Our plane-wave PAW DFT code relaxed each charge at fixed volume and spin, first in r²SCAN (500 eV) from distorted starts and from the neighbouring charges' structures, and then in HSE06 (450 eV) from the best of those, at Γ. Spin–orbit coupling and zero-point motion are left out. Charged cells have Kumagai and Oba's correction, and vertical levels that of Gake et al., both in our own code, with the film's dielectric constants from perturbation theory in r²SCAN, at Γ in one to three of its cells.", "known_error": "In our tests, mostly on vacancies, H and main-group guests in oxides and nitrides, a site's thermodynamic level in HSE06 moved by 0.05 eV in VASP at the same structures (root mean square), by 0.2 in a cell four times as large, and by 0.2 with 60% more starts, which moved a mean of six sites by 0.1. Most hardly moved, and a few by 1 eV or more. Those starts moved HSE06's vertical levels by 0.4 eV, and formation energies in both HSE06 and r²SCAN by 0.2, apart from two sites in Si₃N₄. Where we compared them, HSE06's gaps of such cells lay from about 1.5 eV under measured ones (SiO₂ and AlN) to about 1 over (Nb₂O₅), so whether a level near an edge is in a real film's gap isn't settled.", "check_against_measurements": "In HSE06, eleven vertical levels in amorphous oxides were 0.9 eV from measured absorption, photoemission and detrapping energies (root mean square), which misses our bar of 0.6, though an absorption also has the attraction that these leave out. The error in a change was 1.2 eV, against 2.1 for predicting none. HSE06's thermodynamic levels in two silicate glasses failed against redox potentials in melts: under 80% of pairs were in order, and changes were worse than predicting none. A melt compensates each charge and these cells don't, and the errors follow the defect's charge, by about 1 eV for each unit.", "definitions": "A level is the Fermi level at which two relaxed charges are equal in energy, whatever barrier lies between them. A vertical level keeps the atoms of its first charge, and has no attraction between electron and hole. Each method's edges are its own highest filled and lowest empty levels of the same cell with nothing added. They can be tail states, and they and the film's own traps can lie on the miscoordinated atoms that a fast quench leaves. U is the level at which a charge gains an electron less that at which it loses one. It is given only at sites where every carrier is on or beside the defect, so its mean needn't be the difference of the mean levels. A carrier counts as spread if under about half of it lies in a sphere of 15 atoms' volume. So small a cell can't hold a shallow, hydrogen-like state. A state with no unpaired electron is spin-restricted. Each method has its own state of each charge, which is the lowest that it found, except that one with a spread carrier has to be 0.7 eV lower to count, and one with a carrier trapped elsewhere 0.5 eV. Charges that weren't tried can be lower, as the film itself can trap further carriers. A bond is any contact within 0.45 Å of the covalent radii's sum that no third atom bridges at over 80°. Formation energies have the Fermi level at the method's own valence edge, and exchange atoms with O₂ molecules. They leave out what the glass itself gained, where undoing the defect shows a gain. An atom's spin or share is that in its Voronoi cell.", "charges_tried": ["+1", "0", "−1", "−2"], "site": "1 of 6", "place_angstrom": [6.76, 10.19, 6.33], "the_host_cells_atoms_by_number_of_bonds_in_r2scan": {"O": {"2": 53, "3": 22}, "Ta": {"5": 9, "6": 20, "7": 1}}, "structure_before_relaxing_made_from_the_r2scan_host": {"lattice_angstrom": [[11.413, -0.349, -0.217], [-0.349, 11.32, 0.13], [-0.217, 0.13, 11.125]], "positions_angstrom": {"O1": [8.39, 8.03, 9.64], "O2": [5.21, 3.06, 1.51], "O3": [7.69, 10.3, 8.72], "O4": [4.25, 1.83, 8.13], "O5": [6.27, 1.08, 4.28], "O6": [5.85, 6.81, 9.1], "O7": [4.13, 5.44, 6.31], "O8": [10.69, 1.02, 4.06], "O9": [8.63, 0.53, 6.04], "O10": [5.92, 9.08, 10.5], "O11": [3.2, 9.25, 10.87], "O12": [-0.06, 3.34, 7.17], "O13": [9.57, 10.36, 0.02], "O14": [6.86, 10.73, 1.04], "O15": [0.57, 10.47, 2.25], "O16": [1.5, 1.7, 1.94], "O17": [8.65, 8.27, 1.44], "O18": [6.28, 3.87, 9.94], "O19": [6.14, 5.51, 0.68], "O20": [3.11, 7.39, 8.04], "O21": [9.28, 5.94, 2.8], "O22": [1.87, -0.03, 10.65], "O23": [9.98, 3.54, 9.46], "O24": [7.25, 4.32, 3.04], "O25": [9.88, 3.52, 2.8], "O26": [8.43, 2.85, 4.96], "O27": [3.79, 1.83, 3.54], "O28": [4.26, 0.06, 5.82], "O29": [0.79, 9.4, 8.11], "O30": [2.76, 4.32, 2.14], "O31": [4.85, 0.27, 10.2], "O32": [7.99, 2.65, 7.74], "O33": [5.07, 8.6, 1.82], "O34": [8.62, 4.3, 0.26], "O35": [10.56, 4.83, 5.13], "O36": [10.38, 7.06, 7.51], "O37": [-0.1, 9.56, 10.89], "O38": [4.64, -0.11, 1.82], "O39": [7.36, 7.9, 7.12], "O40": [9.51, 7.58, 5.26], "O41": [2.03, 5.76, 4.74], "O42": [10.84, 8.05, 3.03], "O43": [1.51, 5.67, 7.2], "O44": [3.31, 2.27, -0.01], "O45": [3.38, 6.04, 10.67], "O46": [-0.06, 10.22, 5.11], "O47": [5.37, 9.81, 4.08], "O48": [7.79, 2.05, 1.37], "O49": [1.08, 4.5, 9.56], "O50": [0.58, 5.94, 2.25], "O51": [5.66, 3.14, 6.14], "O52": [4.26, 6.37, 3.05], "O53": [8.23, 5.36, 8.29], "O54": [10.3, 0.76, 1.53], "O55": [6.51, 0.71, 7.27], "O56": [1.75, 1.97, 8.68], "O57": [1.31, 8.18, 5.63], "O58": [0.87, 3.44, 4.14], "O59": [4.16, 7.89, 5.22], "O60": [0.0, 1.75, 10.65], "O61": [-0.08, 3.71, 1.16], "O62": [7.08, 7.5, 3.71], "O63": [2.76, 10.75, 8.67], "O64": [1.24, 7.51, 9.92], "O65": [10.34, 6.47, 0.13], "O66": [8.16, 1.45, 9.95], "O67": [2.15, 7.98, 2.87], "O68": [8.76, 9.84, 3.85], "O69": [7.89, 5.47, 5.55], "O70": [9.85, 9.88, 6.76], "O71": [5.2, 9.53, 7.87], "O72": [10.32, 0.97, 8.2], "O73": [2.59, 10.44, 4.03], "O74": [3.85, 4.58, 8.75], "O75": [2.52, 3.27, 6.22], "Ta76": [1.1, 9.34, 3.69], "Ta77": [3.37, 2.61, 1.91], "Ta78": [4.61, 0.02, 3.74], "Ta79": [1.64, 9.44, 9.86], "Ta80": [-0.04, 2.52, 2.77], "Ta81": [3.16, 1.22, 9.7], "Ta82": [8.88, 4.51, 4.22], "Ta83": [5.29, 7.96, 3.55], "Ta84": [5.01, 10.03, 0.52], "Ta85": [5.13, 5.49, 10.12], "Ta86": [-0.27, 8.85, 6.7], "Ta87": [9.63, 10.88, 5.09], "Ta88": [9.72, 8.22, -0.1], "Ta89": [4.08, 3.7, 7.03], "Ta90": [6.92, 3.82, 1.33], "Ta91": [2.92, 6.97, 6.23], "Ta92": [0.11, 2.85, 9.08], "Ta93": [0.8, 4.33, 5.88], "Ta94": [10.36, 4.92, 1.32], "Ta95": [4.39, 11.24, 7.65], "Ta96": [8.16, 3.8, 9.28], "Ta97": [2.38, 6.06, 2.94], "Ta98": [8.63, 6.63, 6.84], "Ta99": [8.56, 0.57, 0.56], "Ta100": [8.53, 0.69, 8.09], "Ta101": [6.61, 8.67, 8.83], "Ta102": [0.32, 0.05, 0.55], "Ta103": [9.0, 7.9, 3.32], "Ta104": [2.12, 6.02, 9.21], "Ta105": [7.01, 1.89, 5.72], "O106": [6.76, 10.19, 6.33]}}, "gap_in_hse06_ev": 4.85, "gap_in_r2scan_ev": 3.75, "levels": [{"charges": "+1/0", "above_valence_edge_in_hse06_ev": 1.96, "below_conduction_edge_in_hse06_ev": 2.9, "above_valence_edge_in_r2scan_ev": 1.17}, {"charges": "0/−1", "above_valence_edge_in_hse06_ev": 2.63, "below_conduction_edge_in_hse06_ev": 2.22, "above_valence_edge_in_r2scan_ev": 1.62}, {"charges": "−1/−2", "above_valence_edge_in_hse06_ev": 1.86, "below_conduction_edge_in_hse06_ev": 3.0, "above_valence_edge_in_r2scan_ev": 1.18}, {"charges": "0/−2", "above_valence_edge_in_hse06_ev": 2.24, "below_conduction_edge_in_hse06_ev": 2.61, "above_valence_edge_in_r2scan_ev": 1.4}], "vertical_levels": [{"from_charge": "+1", "to_charge": "0", "above_valence_edge_in_hse06_ev": 4.5, "below_conduction_edge_in_hse06_ev": 0.35}, {"from_charge": "0", "to_charge": "+1", "above_valence_edge_in_hse06_ev": -0.21, "below_conduction_edge_in_hse06_ev": 5.07, "notes_on_hse06": ["Here it lies within the valence band."]}, {"from_charge": "−1", "to_charge": "−2", "above_valence_edge_in_hse06_ev": 3.8, "below_conduction_edge_in_hse06_ev": 1.05}, {"from_charge": "−2", "to_charge": "−1", "above_valence_edge_in_hse06_ev": 0.43, "below_conduction_edge_in_hse06_ev": 4.42}], "u_by_charge_in_hse06_ev": {"0": 0.67, "−1": -0.78}, "states_in_hse06": [{"charge": "+1", "unpaired_electrons": 1, "carriers": "on or beside the defect", "lowest_of_the_charges_tried_at_fermi_levels": "below 1.96 eV", "formation_energy_in_hse06_ev": -0.7, "formation_energy_in_r2scan_ev": -0.09, "correction_included_in_hse06_ev": 0.14, "bonds_of_the_added_O": "O at 1.30 Å", "O_atoms_that_moved_over_1.2_angstrom_and_may_have_moved_the_defect": 1, "new_bonds_between_anions": ["O47–O106 at 1.30 Å"], "atoms_with_most_spin": [{"atom": "O106", "spin": 0.69}, {"atom": "O47", "spin": 0.28, "from_the_added_atom_angstrom": 1.3, "bonds": "O at 1.30, Ta at 2.17, Ta at 2.21 Å"}], "unpaired_electrons_tried_in_either_method": [1, 3], "starts": {"HSE06": 1, "r²SCAN": 28}, "largest_force_ev_per_angstrom": 0.017, "relaxed_positions_of_atoms_that_moved_over_0.15_angstrom": {"O27": [3.65, 1.9, 3.53], "O30": [2.71, 4.39, 2.0], "O31": [4.81, 0.3, 10.35], "O33": [5.0, 8.67, 1.97], "Ta78": [4.47, 0.23, 3.74], "Ta83": [5.26, 7.76, 3.53], "O106": [6.22, 9.76, 5.25]}}, {"charge": "0", "unpaired_electrons": 0, "carriers": "on or beside the defect", "lowest_of_the_charges_tried_at_fermi_levels": "above 1.96 eV and below 2.24 eV", "formation_energy_in_hse06_ev": 1.26, "formation_energy_in_r2scan_ev": 1.09, "bonds_of_the_added_O": "O at 1.44, Ta at 1.94 Å", "O_atoms_that_moved_over_1.2_angstrom_and_may_have_moved_the_defect": 1, "new_bonds_between_anions": ["O68–O106 at 1.44 Å"], "other_minima": [{"uncorrected_energy_over_this_in_hse06_ev": 0.26, "unpaired_electrons": 0}, {"uncorrected_energy_over_this_in_hse06_ev": 0.39, "unpaired_electrons": 0}], "unpaired_electrons_tried_in_either_method": [0, 2], "starts": {"HSE06": 3, "r²SCAN": 22}, "largest_force_ev_per_angstrom": 0.025, "relaxed_positions_of_atoms_that_moved_over_0.15_angstrom": {"O68": [9.06, 9.87, 3.46], "O69": [7.93, 5.55, 5.42], "Ta103": [9.04, 7.74, 3.25], "O106": [7.95, 10.56, 4.08]}}, {"charge": "−1", "unpaired_electrons": 1, "carriers": "on or beside the defect", "formation_energy_in_hse06_ev": 3.89, "formation_energy_in_r2scan_ev": 2.71, "correction_included_in_hse06_ev": 0.0, "bonds_of_the_added_O": "Ta at 1.89, Ta at 1.90 Å", "O_atoms_that_moved_over_1.2_angstrom_and_may_have_moved_the_defect": 2, "atoms_with_most_spin": [{"atom": "O3", "spin": 0.57, "from_the_added_atom_angstrom": 2.5, "bonds": "Ta at 1.98, Ta at 2.02 Å"}, {"atom": "O66", "spin": 0.42, "from_the_added_atom_angstrom": 3.6, "bonds": "Ta at 2.07, Ta at 2.14, Ta at 2.14 Å"}], "unpaired_electrons_tried_in_either_method": [1], "starts": {"HSE06": 1, "r²SCAN": 26}, "largest_force_ev_per_angstrom": 0.038, "relaxed_positions_of_atoms_that_moved_over_0.15_angstrom": {"O3": [6.94, 11.84, 10.08], "O10": [5.98, 9.27, 10.43], "O14": [6.84, 10.68, 1.29], "O23": [10.12, 3.79, 9.28], "O31": [4.72, 0.29, 10.35], "O66": [8.73, 1.88, 10.09], "Ta100": [8.44, 0.73, 8.3], "O106": [7.8, 10.18, 8.4]}}, {"charge": "−2", "unpaired_electrons": 0, "lowest_of_the_charges_tried_at_fermi_levels": "above 2.24 eV", "formation_energy_in_hse06_ev": 5.75, "formation_energy_in_r2scan_ev": 3.89, "correction_included_in_hse06_ev": 0.1, "bonds_of_the_added_O": "Ta at 1.87, Ta at 1.93 Å", "O_atoms_that_moved_over_1.2_angstrom_and_may_have_moved_the_defect": 2, "unpaired_electrons_tried_in_either_method": [0], "starts": {"HSE06": 2, "r²SCAN": 12}, "largest_force_ev_per_angstrom": 0.027, "relaxed_positions_of_atoms_that_moved_over_0.15_angstrom": {"O3": [6.95, 11.59, 10.09], "O14": [6.84, 10.7, 1.33], "O23": [10.17, 3.9, 9.13], "O31": [4.69, 0.28, 10.35], "O48": [7.66, 2.06, 1.25], "O49": [1.21, 4.42, 9.55], "O66": [8.77, 2.0, 10.11], "Ta96": [8.33, 3.79, 9.4], "Ta99": [8.44, 0.54, 0.47], "Ta100": [8.35, 0.75, 8.42], "O106": [7.8, 10.17, 8.29]}}]}